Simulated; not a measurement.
{"formula": "SrPd7Bi2P2", "space_group": "C2/m", "property": "optical response and colour of a metal", "method": {"name": "r²SCAN", "program": "dft", "known_error": "In our tests on 21 metals, its reflectance near 633 nm missed the measured one by 4 percentage points in the median, but by 19 to 28 in copper, TiN and AuAl₂, and in an earlier test by 38 in VN."}, "notes": ["The spectrum is that of independent particles, without local fields or spin–orbit coupling. The free electrons' damping isn't calculated, but taken as 0.1 eV. The transitions between bands are smeared by 0.1 eV, and their lifetimes, which would smooth peaks and dips, are left out.", "A reflectance is a flat surface's at normal incidence, and the colour is that of its mirror reflection in daylight. They and ε are means over polarisations. The film is free-standing and has that mean ε, and the sunlight is AM1.5G. The sphere is far smaller than the wavelength, and a value for a range is a mean over photon energy.", "The lowest plasmon is taken as the first energy at which ε₁ rises through zero with an ε₂ under 2, or under 5 if that zero is sharp. The strongest peak of energy loss can lie far higher. Over 8 eV ε₁ often grazes zero, so the plasmon can be many eV wide, and another zero could have counted. Its energy hasn't been tested against measurement."], "structure": {"cell": {"a": 6.599, "b": 6.049, "c": 11.834, "beta": 90.43}, "sites": [["Sr", "2a", 0, 0, 0], ["Pd", "2b", 0, 0.5, 0], ["Pd", "4i", 0.3862, 0, 0.6102], ["Pd", "8j", 0.1148, 0.2435, 0.7604], ["Bi", "4i", 0.1763, 0, 0.4016], ["P", "4i", 0.3691, 0, 0.8209]], "relaxed_in": "r²SCAN", "starting_structure": "a calculated one from the Alexandria database"}, "values": {"unscreened_plasma_energy_of_free_electrons_eV": 3.71, "least_unscreened_plasma_energy_over_polarisations_eV": 2.82, "polarisation_of_plasmon_and_onset": "in the direction in which the crystal conducts best", "lowest_plasmon_eV": 12.4, "interband_onset_eV": null, "reflectance_percent": {"450 nm": 47, "550 nm": 49, "633 nm": 51, "650 nm": 50}, "permittivity_at_633_nm": {"ε1": -0.28, "ε2": 16}, "interband_ε2": {"0.5 eV": 52, "0.75 eV": 38, "1 eV": 30, "1.25 eV": 26, "1.5 eV": 18, "2 eV": 16, "3 eV": 11, "5 eV": 6.1}, "plasmonic_quality_−ε1/ε2_at_633_nm": 0.02, "colour_CIELAB": {"L*": 75, "a*": 1, "b*": 2, "C*": 2}, "sunlight_absorbed_by_an_opaque_piece_percent": 44, "daylight_through_a_10_nm_film_percent": 31, "width_of_hyperbolic_range_eV": 0.0, "absorption_of_a_small_sphere_in_water_um2_per_um3": {"400 to 700 nm": 19, "700 to 1350 nm": 6.7}, "mean_interband_ε2_from_800_to_2500_nm": 32}, "ground_state": {"method": "r²SCAN", "program": "dft", "energy_above_hull_meV_per_atom": 101, "magnetic_order": "none"}, "notes_on_the_results": {"notes": ["The free electrons' plasma energy is 3.71 eV (4.3 at 3° from a, 3.9 along b and 2.8 nearly perpendicular to the ab plane). The plasmon is given for light polarised in the direction in which the crystal conducts best. That polarisation's ε₁ first rises through zero at 3.20 eV, but with an ε₂ of 9.6 that is too damped to count as a plasmon. The lowest zero that is sharp, or has little loss, is the plasmon at 12.40 eV.", "For light polarised in the direction in which the crystal conducts best, the ε₂ of the transitions between bands is already over 1 at 0.3 eV, the lowest energy that is looked at, so no onset is given. A clear window, in which it stays under 1 just above the plasmon, is looked for only where the plasmon lies under 5 eV.", "At 633 nm, by axis, ε is −3.2 + 16i at 30° from a, 0.44 + 13i along b and 1.9 + 20i at 31° from c. Depending on the polarisation, the reflectance runs from 46 to 54%, a contrast of 8 points.", "The absorption of a small sphere of it in water has no strong, clear peak between 0.5 and 5 eV, but rises to 70 μm² per μm³ by 5 eV. The sphere's plasmon needs ε₁ near −3.5 and a small ε₂.", "From 1.52 eV to 5.64 eV, ε₁ is negative for one polarisation and positive for another, and that is the widest of several such stretches. But to count as hyperbolic it has to be larger in size than ε₂ in both, and no such range is 0.05 eV wide. Within that stretch it comes nearest at 1.74 eV, where ε is −4.3 + 16i at 37° from a and 4.8 + 17i at 37° from c."]}, "run_times": {"this_property": ["r²SCAN single point with independent-particle optics (12 atoms, 256 k-points, 128-point k-mesh for the optics, 200 bands, k·p interpolation between the k-points): 1.8 min on 16 vCPUs (Intel Xeon)."]}}